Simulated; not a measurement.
{"formula": "K3PoF", "space_group": "Pm-3m", "property": "relaxed structure and formation energy", "method": {"name": "r²SCAN+rVV10", "program": "our DFT code", "known_error": "On compounds with a large volume per atom in our tests, it missed measured formation enthalpies by 0.06 eV per atom and volumes by 1.7% on average."}, "notes": ["A learned potential took the relaxation's first steps, and DFT finished it. No distortion of lower symmetry was looked for, except any that an order of spins or orbitals brings, so the crystal may be unstable against one.", "The values with spin–orbit coupling rest on a further run, with no atom moved. All the others leave it out. In our tests on six compounds, our DFT code and VASP differed by 0.01 eV per atom on average in the coupling's effect on the formation energy.", "The hull is built from a list of measured and predicted phases of these elements, in the same method. Most of those were relaxed by a learned potential and then loosely by DFT, which in a few left the potential's cell as it was.", "Without spin–orbit coupling, which lowers free atoms of Tl, Pb, Bi and Po, the cohesive energy is too high.", "The density takes Po's mass number as 209.", "The formation energy is relative to bcc K, simple cubic Po and F₂ molecules.", "Our list of phases has no other structure of this formula, so none was compared.", "Nearly all the compounds of Po from which the hull is built are copies of like elements' compounds, so a missing competing phase is likelier than usual.", "Polonium has no stable isotope, so this crystal is radioactive.", "Without spin–orbit coupling, the gap in r²SCAN+rVV10 of a compound of Pb, Bi or Po can be far wider than the real one, as it is in PbTe and Bi₂Te₃.", "With spin–orbit coupling a gap in r²SCAN+rVV10 is usually too narrow, so it needn't be nearer the real one than the gap without."], "structure": {"cell": {"a": 5.281}, "sites": [["K", "3c", 0, 0.5, 0.5], ["Po", "1a", 0, 0, 0], ["F", "1b", 0.5, 0.5, 0.5]], "relaxed_in": "r²SCAN+rVV10", "before_relaxation": {"source": "a guess, made by putting other elements into another crystal's structure, with its cell estimated from like compounds, by learned potentials and a fit to DFT's volumes", "space_group": "Pm-3m", "cell": {"a": 5.318}, "sites": [["K", "3c", 0, 0.5, 0.5], ["Po", "1a", 0, 0, 0], ["F", "1b", 0.5, 0.5, 0.5]]}}, "values": {"formation_energy_eV_per_atom": -1.886, "energy_above_hull_meV_per_atom": 0, "cohesive_energy_eV_per_atom": 3.11, "band_gap_eV": 2.5, "gap_is_direct": true, "least_direct_gap_eV": 2.5, "density_g_per_cm3": 3.89, "volume_Å3_per_atom": 29.46, "magnetic_order": "none", "formation_energy_with_spin_orbit_eV_per_atom": -1.841, "band_gap_with_spin_orbit_eV": 1.89, "least_direct_gap_with_spin_orbit_eV": 1.89, "dimensions_of_bonding": 3, "is_polar": false, "nearest_neighbours_Å": {"K–F": 2.64, "K–Po": 3.73}, "neighbours": {"K": "2 F at 2.64 Å (180° apart), 8 K at 3.73 Å and 4 Po at 3.73 Å", "Po": "12 K at 3.73 Å [cuboctahedron]", "F": "6 K at 2.64 Å [FK₆ octahedron]"}, "lowest_mixture_of_other_formulas": [{"formula": "K2Po", "space_group": "Pnma", "share_of_atoms": 0.6, "formation_energy_eV_per_atom": -1.07, "structure_is_by_analogy": true}, {"formula": "KF", "space_group": "Fm-3m", "share_of_atoms": 0.4, "formation_energy_eV_per_atom": -2.967, "structure_is_from": "the Materials Project"}], "energy_above_that_mixture_meV_per_atom": -57}, "notes_on_the_results": {"notes": ["The relaxed crystal is itself among the listed phases, one built by analogy with a form of K₃TeF.", "No moments survive from a start with parallel spins.", "The band gap is direct, at Γ."]}, "run_times": {"relaxation_and_ground_state": ["The learned potential PET-MAD, first guess at the structure, which DFT may not use (5 atoms): 7 s on 4 vCPUs (AMD EPYC).", "Our DFT code, r²SCAN+rVV10 single point, 3 runs (5 atoms): from 7 s (54 k-points) to 12 s (54 k-points, spin-polarised) on 4 vCPUs (AMD EPYC), summing to 28 s.", "Our DFT code, r²SCAN+rVV10 relaxation (5 atoms, 54 k-points, 5 steps): 23 s on 4 vCPUs (AMD EPYC).", "Our DFT code, r²SCAN+rVV10 single point with band energies, 2 runs (5 atoms, 54 k-points): 7 s (bands at 2 k-points) and 8 s (bands at 36 k-points) on 4 vCPUs (AMD EPYC).", "Our DFT code, r²SCAN+rVV10+SOC single point with band energies (5 atoms, 54 k-points, bands at 7 k-points): 25 s on 4 vCPUs (AMD EPYC).", "Our DFT code, r²SCAN+rVV10+SOC single point with band energies (5 atoms, 54 k-points, with a search for the band edges over many further k-points): 15 s on 16 vCPUs (AMD EPYC).", "Together these used 11 vCPU-minutes."]}}